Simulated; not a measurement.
{"formula": "Sn2SbTe", "space_group": "R-3m", "property": "electric field gradients and quadrupole couplings", "method": {"name": "r²SCAN+rVV10", "program": "dft", "known_error": "In our tests on 74 crystals, 83 quadrupole couplings of various elements lay typically 10% from the measured ones, and within 25% four times in five, though small ones can be far off."}, "notes": ["The gradients are for atoms at rest. Vzz is the tensor's principal value of largest size. A coupling is the size of eQVzz/h, for the isotope's tabulated quadrupole moment Q (Stone, IAEA, INDC(NDS)-0833, 2021).", "Spin–orbit coupling is left out, which can move the gradients at and beside Sn, Sb and Te. In our tests it moved some heavy elements' by next to nothing, and Bi's in Bi₂Se₃ by over half."], "caution": "Some of these results are doubtful; see the notes after them.", "values": {"sites": {"Sn": {"Vzz_1e21_V_per_m2": 1.45, "asymmetry": 0.0}, "Sb": {"Vzz_1e21_V_per_m2": 2.16, "asymmetry": 0.0, "Vzz_axis": "along c", "isotope": "121Sb", "quadrupole_coupling_size_MHz": 28.3, "highest_NQR_line_MHz": 8.49}, "Te": {"Vzz_1e21_V_per_m2": 3.0, "asymmetry": 0.0}}}, "structure": {"cell": {"a": 4.348, "c": 21.766}, "sites": [["Sn", "6c", 0, 0, 0.2544], ["Sb", "3a", 0, 0, 0], ["Te", "3b", 0, 0, 0.5]], "relaxed_in": "r²SCAN+rVV10", "starting_structure": "a calculated one from the Alexandria database"}, "ground_state": {"method": "r²SCAN+rVV10", "program": "dft", "energy_above_hull_meV_per_atom": 34, "magnetic_order": "none"}, "notes_on_the_results": {"notes": ["At Sb, a coarser mesh of k-points changes the gradient by 13%.", "By Löwdin's projections, Sb's p orbital along the axis of Vzz holds 1.14 electrons, and the two across it 1.15 each on average. These counts move charge from anions to cations, so they compare only between sites with like neighbours, and to about 0.03 electron. In our tests an imbalance of under 0.2 electron followed the gradient poorly.", "At Sn and Te, a coarser mesh of k-points may change the gradient by up to a quarter, or by 0.04 × 10²¹ V/m² where it is small."]}, "run_times": {"this_property": ["r²SCAN+rVV10 single point with electric field gradients, 2 runs (4 atoms): 5 s (4,000 k-points) and 35 s (8,788 k-points) on 16 vCPUs.", "r²SCAN+rVV10 single point (4 atoms, 2,025 k-points): 38 s on 4 vCPUs (Intel Xeon).", "Together these used 13 vCPU-minutes."]}}